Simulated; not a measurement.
{"formula": "EuTl3", "space_group": "Pm-3m", "property": "phonon-limited electrical resistivity", "method": {"name": "Harmonic phonons and their coupling to each spin's electrons by linear response in PBEsol, without spin–orbit coupling, and then the Boltzmann equation with the spins held in the ground state's order, whose result our own script scales to the converged plasma energies", "program": "dft", "known_error": "It leaves out magnons and disorder of the spins, and in our tests it gave 0.24 to 0.79 times the measured resistivities of seven magnets that are ordered at 300 K, and Fe's current a polarisation of 21%, against 77% measured in a film (arXiv:2412.20531), but no crystal in those tests has f electrons among its bands. Those tests had a wider smearing, of Methfessel and Paxton's kind, than this run, whose Gaussian of 0.05 eV we haven't tested against measurements."}, "notes": ["The mesh of phonons stands for a supercell 13 Å wide.", "Magnons and disorder of the spins are left out. They add to the resistivity and mix the two spins' currents, the more so the nearer the ordering temperature is, which isn't calculated here. PBEsol treats the f electrons of Eu as ordinary band electrons, which is wrong where they are nearly localised. Spin–orbit coupling, which mixes the spins, is left out too, and may matter with Tl.", "A magnet's phonons are interpolated plainly, with no correction from the mesh for the Fermi surface, which can put λ a fifth or more off.", "These numbers are for spins that are held in order, which can itself make directions differ. If the real crystal orders only below 300 K, or not at all, then at 300 K its current isn't polarised, and any disordered moments may scatter more than the phonons do.", "It's in PBEsol since we don't run r²SCAN's linear response on magnets.", "The remaining notes are on the crystal's structure and ground state.", "r²SCAN puts Eu's filled 4f levels too high, which narrows the gap of a compound of divalent Eu or closes it, and its volume can be 5% too small.", "r²SCAN can choose the wrong magnetic order in a metal."], "caution": "Some of these results are doubtful; see the notes after them.", "structure": {"cell": {"a": 4.851}, "sites": [["Eu", "1a", 0, 0, 0], ["Tl", "3c", 0, 0.5, 0.5]], "relaxed_in": "r²SCAN", "starting_structure": "a calculated one from the Materials Project"}, "values": {"resistivity_300K_microohm_cm": 18, "current_weighted_mean_free_path_300K_nm": 6.5, "size_of_the_currents_spin_polarisation_percent": 0, "carriers_by_spin": {"each": {"plasma_energy_eV": 4.0, "states_at_fermi_level_per_eV_per_atom": 0.37, "electron_phonon_coupling_lambda": 0.47, "transport_electron_phonon_coupling": 0.51}}}, "ground_state": {"method": "r²SCAN", "program": "dft", "energy_above_hull_meV_per_atom": 0, "magnetic_order": "antiferromagnetic"}, "notes_on_the_results": {"notes": ["The values aren't for the structure given, but for the one to which it relaxes again in PBEsol, where its volume is 5.2% smaller. The moments within its atoms' spheres are 2% below the ground state's.", "The two spins conduct alike along every direction, so the current isn't polarised.", "Any mean free path isn't scaled to the converged plasma energies, and its convergence wasn't checked. With an eighth of the points on the mesh for the Fermi surface, the resistivity differs by 15%. For a spin that carries much of the current, the density of states on the mesh for the Fermi surface is 7% below the converged one, so λ is probably about as much too low. The phonons' own mesh wasn't refined."]}, "run_times": {"this_property": ["PBEsol single point, 2 runs (8 atoms, spin-polarised): 9 s (4×4×4 k-mesh) and 15 s (432 k-points) on 4 vCPUs (Intel Xeon).", "PBEsol relaxation (8 atoms, 6×6×6 k-mesh, spin-polarised, 5 steps): 18 s on 4 vCPUs (Intel Xeon).", "PBEsol DFPT electron–phonon coupling with its ground state and Boltzmann resistivity (8 atoms, 6×6×6 k-mesh, 2×2×2 q-mesh, 12×12×12 fine k- and q-mesh, spin-polarised): 46 min on 16 vCPUs (Intel Xeon).", "Together these used 12 vCPU-hours."]}}